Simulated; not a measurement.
{"formula": "C14H10Br2CuN4", "space_group": "P2_1/c", "property": "refractive index and optical absorption", "method": {"name": "r²SCAN+rVV10 by independent particles, moved to HSE06's gap, without excitons, local fields, phonons or spin–orbit coupling", "program": "dft", "known_error": "We have no test on magnets, and in our tests on 54 other crystals with direct gaps over 1.2 eV, it missed the refractive index measured below the gap by 3% on average."}, "notes": ["The onsets share the error of HSE06's gap. In our tests on 44 magnetic insulators of 3d metals, HSE06 missed the measured gap, mostly an edge of absorption, by 0.7 eV on average, and was usually too wide.", "The remaining notes are on the crystal's structure and ground state.", "Without a U, the gap in r²SCAN+rVV10 of a compound with moments on an open d shell can be several times too narrow.", "r²SCAN+rVV10 can choose the wrong magnetic order, or give one to a crystal that really has none."], "caution": "Some of these results are doubtful; see the notes after them.", "structure": {"cell": {"a": 4.015, "b": 12.493, "c": 13.419, "beta": 94.21}, "sites": [["Cu", "2a", 0, 0, 0], ["C", "4e", 0.0638, 0.2275, 0.7801], ["C", "4e", 0.06, 0.6776, 0.183], ["C", "4e", 0.1433, 0.7227, 0.5381], ["C", "4e", 0.1797, 0.6793, 0.0884], ["C", "4e", 0.3386, 0.5874, 0.0429], ["C", "4e", 0.4005, 0.5869, 0.9414], ["C", "4e", 0.4416, 0.0016, 0.6009], ["N", "4e", 0.024, 0.6353, 0.579], ["N", "4e", 0.075, 0.1349, 0.8291], ["H", "4e", 0.0576, 0.6061, 0.2285], ["H", "4e", 0.1602, 0.2256, 0.7067], ["H", "4e", 0.2201, 0.7109, 0.4634], ["H", "4e", 0.3214, 0.6534, 0.8935], ["H", "4e", 0.406, 0.0037, 0.6803], ["Br", "4e", 0.4049, 0.0806, 0.1209]], "relaxed_in": "r²SCAN+rVV10", "starting_structure": "a measured one from the Crystallography Open Database"}, "values": {"refractive_index_at_long_wavelengths": 1.95, "electronic_permittivity": 3.8, "refractive_index_at_589_nm": 2.03, "refractive_index_at_589_nm_by_polarisation": {"at 19° from a": 1.81, "at 15° from c": 2.11, "along b": 2.17}, "birefringence_at_long_wavelengths": 0.32, "birefringence_at_589_nm": 0.359, "abbe_number": 13, "onset_of_direct_absorption_at_1_per_μm_eV": 2.81, "onset_above_band_gap_eV": 0.05, "onset_of_direct_absorption_at_10_per_μm_eV": 3.97, "direct_absorption_at_589_nm_per_μm": 0, "efficiency_of_an_ideal_solar_cell_0.5_μm_thick_by_direct_absorption_percent": 3.7}, "ground_state": {"method": "r²SCAN+rVV10", "program": "dft", "energy_above_hull_meV_per_atom": 308, "magnetic_order": "antiferromagnetic"}, "notes_on_the_results": {"notes": ["Every transition is moved up by 1.52 eV, which makes the least direct gap 2.76 eV, as in HSE06. That is also its band gap.", "The transition across r²SCAN+rVV10's least direct gap is forbidden or nearly so: its Kane energy 2|p|²/m is under 0.01 eV. The first transition at that point whose mean Kane energy is 1 eV or more lies 1.26 eV higher.", "Some polarisation reaches 1 per μm at 2.80 eV, but from 2.91 to 3.17 eV none does, and only at 3.39 eV do they all. The first polarisation lies nearly perpendicular to the bc plane and the last along b, 90° apart. In between, the strongest absorption falls back to 0.00 per μm, at 3.03 eV.", "Up to 10 eV, the mean ε₂, smoothed by 0.1 eV, has peaks of 0.58 at 3.4 eV, 6.0 at 4.5 eV, 3.6 at 6.7 eV and 3.0 at 7.6 eV.", "Sunlight (AM1.5G) offers 3.4 mA/cm² above the band gap of 2.76 eV, of which a film 500 nm thick on a mirror, with no reflection at its front, absorbs 1.6. With only the radiative loss of a perfect absorber with that gap, a film's efficiency would be 3.7%. That is as uncertain as the absorption near the edge.", "The shift exceeds the gap that it corrects, so the strength of the absorption near the edge is uncertain. Where that absorption is strong, the index is uncertain too, even at long wavelengths. In a magnet one shift for all transitions is crude, and those within an ion's own shell, which colour many such crystals, are missing. Local fields would lower the index and the absorption most for light polarised perpendicular to its chains.", "A weaker band lies below the main absorption, and the onset at 1 per μm may be either's."]}, "run_times": {"this_property": ["HSE06 single point (124 atoms, 4 k-points, spin-polarised): 58 s on 32 vCPUs (AMD EPYC).", "r²SCAN+rVV10 single point with independent-particle optics (124 atoms, 32 k-points, 551 bands, k·p interpolation between the k-points, spin-polarised): 5.5 min on 16 vCPUs (AMD EPYC).", "r²SCAN+rVV10 single point with independent-particle optics (124 atoms, 32 k-points, 1 k-point for the optics, 149 empty bands, spin-polarised): 4.5 min on 16 vCPUs (AMD EPYC).", "Together these used 3.2 vCPU-hours."]}}